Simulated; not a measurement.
{"formula": "Ti2Ni2AlSb", "space_group": "I-42d", "property": "lattice thermal conductivity", "of": {"temperature_K": 600}, "method": {"name": "the phonons' Boltzmann equation with three-phonon, four-phonon and isotope scattering, and wave-like tunnelling between branches, on forces from r²SCAN", "program": "The DFT code, phono3py 4.13 and FourPhonon 1.3, with our own scripts for the force constants", "known_error": "In our test of r²SCAN near 300 K on 44 crystals that are bonded in three dimensions, it lay typically 13% above single crystals' measured values and 50% above polycrystals', and one in ten was off by a factor of 2."}, "notes": ["The crystal is taken as perfectly ordered, and any mixing of its elements on one kind of site, as in a solid solution, would usually lower the conductivity, and greatly if their masses differ widely.", "The conductivity is a mean over directions, for the perfect lattice as it is at 0 K, whether or not that survives to this temperature.", "The force constants were fitted to the forces in 118 randomly displaced supercells, with Born charges found by perturbation theory with r²SCAN.", "The strongest bonds set the cubic forces' share, which says little of a loosely held atom.", "The carriers' medians are weighted by the heat that each mode carries, and that of the free path needn't be the product of the other two. These medians follow whichever modes still carry the heat, so more scattering can raise them.", "Branches are counted from the lowest at each wavevector.", "The phonons' mesh has 810 wavevectors, and a listed mode's share of the heat is that of all its equivalent wavevectors together. The modes nearest Γ also stand for the longer waves that the mesh misses, so their shares, and those of the lowest frequencies, depend on the mesh.", "Tunnelling between branches is in the conductivity, and is left out of the shares of the heat and of the medians.", "Wavevectors q are in the reciprocal axes of the conventional cell.", "The values leave out spin–orbit coupling.", "The remaining notes are on the crystal's structure and ground state.", "In an intermetallic compound, boride, carbide or silicide of a transition metal, the gap in r²SCAN can be too wide as well as too narrow."], "values": {"conductivity_W_per_m_K": 6.2, "conductivity_by_axis_W_per_m_K": {"a": 6.5, "b": 6.5, "c": 5.8}, "isotopically_pure_conductivity_W_per_m_K": 6.3, "conductivity_in_100_nm_grains_W_per_m_K": 4.2, "conductivity_by_axis_within_one_100_nm_grain_W_per_m_K": {"a": 4.3, "b": 4.3, "c": 3.9}, "frequency_below_which_heat_is_carried_in_100_nm_grains_cm-1": {"50%": 87, "90%": 201}, "percent_of_heat_by_the_lowest_three_branches_in_100_nm_grains": 73, "lattice_thermal_diffusivity_mm2_per_s": 2.5, "isochoric_heat_capacity_MJ_per_m3_K": 2.48, "heat_carriers": {"median_free_path_nm": 42, "median_speed_km_per_s": 3.5, "median_lifetime_ps": 9.4, "percent_of_heat_capacity_that_carries_half_the_heat": 0.79}, "frequency_below_which_heat_is_carried_cm-1": {"50%": 70, "90%": 177}, "percent_of_heat_by_frequency_cm-1": {"0 to 25": 7, "25 to 50": 21, "50 to 75": 24, "75 to 100": 21, "100 to 125": 10, "125 to 150": 2, "150 to 175": 4, "175 to 200": 3, "200 to 225": 2, "over 225": 5}, "percent_of_heat_by_branch": {"1": 24, "2": 28, "3": 30, "4": 2, "5": 1, "6": 0, "7 to 36": 15}, "modes_that_carry_the_most_heat": [{"branch": 3, "at": "q = (1/9, 0, 0)", "equivalent_wavevectors": 4, "frequency_cm-1": 41, "speed_km_per_s": 6.3, "lifetime_ps": 39, "percent_of_heat": 5.3}, {"branch": 3, "at": "q = (1/9, 0, 1/5)", "equivalent_wavevectors": 8, "frequency_cm-1": 54, "speed_km_per_s": 6.0, "lifetime_ps": 21, "percent_of_heat": 4.3}, {"branch": 2, "at": "q = (1/9, 0, 0)", "equivalent_wavevectors": 4, "frequency_cm-1": 23, "speed_km_per_s": 3.6, "lifetime_ps": 58, "percent_of_heat": 2.5}, {"branch": 1, "at": "q = (1/9, 0, 0)", "equivalent_wavevectors": 4, "frequency_cm-1": 23, "speed_km_per_s": 3.5, "lifetime_ps": 56, "percent_of_heat": 2.4}, {"branch": 3, "at": "q = (1/9, 1/9, 1/5)", "equivalent_wavevectors": 8, "frequency_cm-1": 66, "speed_km_per_s": 5.9, "lifetime_ps": 14, "percent_of_heat": 2.4}, {"branch": 1, "at": "q = (1/9, 0, 1/5)", "equivalent_wavevectors": 8, "frequency_cm-1": 31, "speed_km_per_s": 3.5, "lifetime_ps": 33, "percent_of_heat": 2.3}, {"branch": 2, "at": "q = (1/9, 0, 1/5)", "equivalent_wavevectors": 8, "frequency_cm-1": 32, "speed_km_per_s": 3.6, "lifetime_ps": 30, "percent_of_heat": 2.2}, {"branch": 3, "at": "q = (0, 0, 1/5)", "equivalent_wavevectors": 2, "frequency_cm-1": 36, "speed_km_per_s": 6.2, "lifetime_ps": 38, "percent_of_heat": 2.1}], "heat_capacity_weighted_anharmonic_linewidth_percent_of_frequency": 1.1, "cubic_forces_at_classical_thermal_displacements_percent_of_harmonic": 19, "four_phonon_percent_of_heat_carrying_phonons_scattering": 4, "tunnelling_percent_of_conductivity": 5}, "structure": {"cell": {"a": 5.797, "c": 11.597}, "sites": [["Ti", "8c", 0, 0, 0.2432], ["Ni", "8d", 0.2422, 0.25, 0.125], ["Al", "4a", 0, 0, 0], ["Sb", "4b", 0, 0, 0.5]], "relaxed_in": "r²SCAN", "starting_structure": "a calculated one from the Open Quantum Materials Database"}, "ground_state": {"method": "r²SCAN", "program": "dft", "energy_above_hull_meV_per_atom": 0, "magnetic_order": "none"}, "notes_on_the_results": {"notes": ["The conductivity would be 5% higher without four-phonon scattering, and unchanged in the relaxation-time approximation.", "Our own correction for the longest sound waves, which phono3py's mesh samples poorly, gives 12% of the conductivity.", "The grains' walls are taken to scatter every phonon. The conductivity in grains includes 0.30 W/(m K) of tunnelling, which was calculated again with the walls' scattering added to the modes' widths. The values by axis within one grain include tunnelling.", "Tunnelling isn't calculated again for the mean values without four-phonon scattering and with one isotope of each element, but is held at 0.30 W/(m K).", "By the fitted force constants, the lowest optical mode at Γ is 121 cm⁻¹, moving the atoms mostly perpendicular to c, with 70% of its kinetic energy on Sb and 20% on Ti; and the lowest mode of the waves that double the cell, at the zone-boundary point q = (0, 0, 1), is 91 cm⁻¹, moving the atoms mostly perpendicular to c, with 54% of its kinetic energy on Sb, 24% on Ni and 19% on Ti. A mode can be low because its atoms are heavy, so these shares needn't show which atom is held most loosely.", "A separate calculation of its harmonic spectrum, by frozen waves, found no imaginary mode at its own wavevectors."]}, "run_times": {"this_property": ["Drawing of randomly displaced supercells: 1 s on 4 vCPUs (AMD EPYC).", "r²SCAN single point, 98 runs: from 9 s (60 atoms, 9 k-points) to 33 s (60 atoms, 12 k-points) on 16 vCPUs, summing to 29 min.", "r²SCAN single point, 24 runs (36 atoms): from 22 s (9 k-points) to 38 s (12 k-points) on 4 vCPUs (AMD EPYC), summing to 12 min.", "r²SCAN DFPT permittivity and Born charges with their ground state (12 atoms, 200 k-points, further k-points of its own for the field's response): 32 s on 16 vCPUs (AMD EPYC).", "phono3py and FourPhonon, phonon Boltzmann transport with three-phonon scattering and randomly sampled four-phonon processes, after a fit of force constants to given forces (12 atoms, 810 three-phonon q-points): 4.7 min on 16 vCPUs (AMD EPYC).", "Together these used 10 vCPU-hours."]}}